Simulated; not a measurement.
{"formula": "NiGeTaO6", "space_group": "P4_2nm", "property": "infrared spectrum", "method": {"name": "r²SCAN+U (U = 2.4 eV on Ni), from the harmonic vibrations at Γ and the Born charges, with those charges from Berry phases, and with the electronic permittivity in HSE06", "program": "dft", "known_error": "In our tests of r²SCAN on 200 measured infrared and Raman lines of 41 crystals, half of the frequencies were within 1.6% and nine in ten within 7%, soft ones worst, but no intensity was compared with a measurement; none of those tests was on a magnet."}, "notes": ["By symmetry, the optical modes are 3B1 + 9B2, seen in Raman spectra alone; 8A1 + 14E, seen in both Raman and infrared spectra; and 3A2, seen in neither.", "Only a few kinds of bond are examined in naming a mode's motion, so it may also stretch others.", "The magnetic order has less symmetry than the atoms, and the modes are averaged over its domains, so any splitting that it causes is left out.", "The lines are at their harmonic, transverse frequencies. Stability away from Γ wasn't calculated. Intensities are areas, averaged over directions and for a mole of the formula as it's written. A relative one has the largest as 100, and is null where symmetry forbids the line. Brackets give the direction of the field that is absorbed. Only the main shares of the kinetic energy are given.", "The values leave out spin–orbit coupling.", "The remaining notes are on the crystal's structure and ground state.", "In our tests on oxides, the gap in r²SCAN with a U missed measured ones by 0.5 eV on average, and was about as often too wide as too narrow.", "r²SCAN+U can choose the wrong magnetic order, or give one to a crystal that really has none."], "caution": "The crystal's structure or ground state is in some doubt; see the notes after the results.", "structure": {"cell": {"a": 4.573, "c": 8.815}, "sites": [["Ni", "2a", 0, 0, 0], ["Ge", "2a", 0, 0, 0.3324], ["Ta", "2a", 0, 0, 0.6689], ["O", "4c", 0.1914, 0.1914, 0.4928], ["O", "4c", 0.1887, 0.1887, 0.1703], ["O", "4c", 0.2046, 0.2046, 0.8304]], "relaxed_in": "r²SCAN+U (U = 2.4 eV on Ni)", "starting_structure": "a calculated one from the Alexandria database"}, "values": {"infrared_active_lines": 22, "strongest_line_cm-1": null}, "ground_state": {"method": "r²SCAN+U", "program": "dft", "energy_above_hull_meV_per_atom": 99, "magnetic_order": "ferromagnetic"}, "notes_on_the_results": {"notes": ["In our tests HSE06's electronic permittivity was 5% below the measured one in MnO, and 7 to 25% below PBEsol+U's in four oxides. In r²SCAN+U the gap is only 0.27 eV, under the 0.3 eV that we ask of an infrared spectrum. So the spectrum's numbers are only as calculated, and none but the number of lines counts as a value.", "The Born charges, as means over directions and each element's atoms, are 2.46 for Ni, 4.61 for Ge, 7.09 for Ta and −2.36 for O. A line's dipole needn't follow from the mean Born charges, since their principal values run from 1.44 to 3.10 for Ni, from 3.22 to 5.72 for Ge, from 5.32 to 8.08 for Ta and from −3.78 to −1.09 for O.", "The remaining notes are on the crystal's structure and ground state.", "A distortion to a lower symmetry strains the crystal by up to 1.1% and shifts atoms by up to 0.07 Å, which is averaged out in the structure that is given."]}, "run_times": {"this_property": ["r²SCAN+U finite-difference Γ-point phonons with their ground state (18 atoms, 192 k-points, spin-polarised): 28 min on 16 vCPUs (Intel Xeon).", "r²SCAN+U single point with Berry-phase polarisation, 55 runs (18 atoms, 320 k-points, spin-polarised): 38 s to 2.5 min each on 16 vCPUs, summing to 73 min.", "HSE06 single point (18 atoms, 48 k-points, spin-polarised): 5.7 min on 16 vCPUs (Intel Xeon).", "HSE06 DFPT permittivity and Born charges with their ground state (18 atoms, 48 k-points, further k-points of its own for the field's response, spin-polarised): 11 min on 32 vCPUs (Intel Xeon).", "Together these used 34 vCPU-hours."]}}